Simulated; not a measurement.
{"formula": "AgSn2SeS3", "space_group": "R-3m", "property": "optical response and colour of a metal", "method": {"name": "r²SCAN+rVV10", "program": "dft", "known_error": "In our tests on 21 metals, its reflectance near 633 nm missed the measured one by 4 percentage points in the median, but by 19 to 28 in copper, TiN and AuAl₂, and in an earlier test by 38 in VN."}, "notes": ["The spectrum is that of independent particles, without local fields or spin–orbit coupling. The free electrons' damping isn't calculated, but taken as 0.1 eV. The transitions between bands are smeared by 0.1 eV, and their lifetimes, which would smooth peaks and dips, are left out.", "A reflectance is a flat surface's at normal incidence, and the colour is that of its mirror reflection in daylight. They and ε are means over polarisations. The film is free-standing and has that mean ε, and the sunlight is AM1.5G. The sphere is far smaller than the wavelength, and a value for a range is a mean over photon energy.", "The lowest plasmon is taken as the first energy at which ε₁ rises through zero with an ε₂ under 2, or under 5 if that zero is sharp. The strongest peak of energy loss can lie far higher."], "values": {"unscreened_plasma_energy_of_free_electrons_eV": 2.6, "polarisation_of_plasmon_and_onset": "none, as they are those of the mean ε", "lowest_plasmon_eV": 0.91, "interband_onset_eV": null, "width_of_clear_window_above_plasmon_eV": 0.76, "reflectance_percent": {"450 nm": 28, "550 nm": 28, "633 nm": 29, "650 nm": 29}, "permittivity_at_633_nm": {"ε1": 10, "ε2": 3.8}, "interband_ε2": {"0.5 eV": 4.7, "0.75 eV": 0.59, "1 eV": 0.0, "1.25 eV": 0.0, "1.5 eV": 0.09, "2 eV": 4.0, "3 eV": 5.3, "5 eV": 9.5}, "colour_CIELAB": {"L*": 60, "a*": 2, "b*": 0, "C*": 2}, "sunlight_absorbed_by_an_opaque_piece_percent": 71, "daylight_through_a_10_nm_film_percent": 58, "width_of_hyperbolic_range_eV": 0.0, "absorption_of_a_small_sphere_in_water_um2_per_um3": {"400 to 700 nm": 6.0, "700 to 1350 nm": 1.2}, "mean_interband_ε2_from_800_to_2500_nm": 0.63}, "structure": {"cell": {"a": 7.787, "c": 19.025}, "sites": [["Ag", "6c", 0, 0, 0.3943], ["Sn", "3a", 0, 0, 0], ["Sn", "9d", 0.5, 0, 0.5], ["Se", "6c", 0, 0, 0.2509], ["S", "18h", 0.1564, 0.8436, 0.0916]], "relaxed_in": "r²SCAN+rVV10", "starting_structure": "a calculated one from the Alexandria database"}, "ground_state": {"method": "r²SCAN+rVV10", "program": "dft", "energy_above_hull_meV_per_atom": 54, "magnetic_order": "none"}, "notes_on_the_results": {"notes": ["With the transitions between bands, the lowest plasmon lies at 0.91 eV, where the mean ε₁ rises through zero and ε₂, with the free electrons' part, is 0.97. By axis, the lowest plasmons are: 0.91 eV across c and 0.89 eV along c.", "Up to 8 eV, the mean ε₂ of the transitions between bands has local peaks of 13 at 4.2 eV and 12 at 5.4 eV. It is already over 1 at 0.3 eV, the lowest energy that is looked at, so no onset is given. But it falls under 1 higher up. Counting only energies below 5 eV, it stays there longest from 0.70 eV, and that stretch ends at 1.67 eV. It stays under 1 from the plasmon up to 1.67 eV, which is a clear window of 0.76 eV.", "Between 0.5 and 5 eV, a small sphere of it in water absorbs with its most prominent peak at 0.79 eV, where its cross-section for each volume is 45 μm² per μm³ and ε is −3.4 + 1.7i for the polarisation that absorbs most. The sphere's plasmon needs ε₁ near −3.5 and a small ε₂.", "From 5.51 eV to 5.71 eV, ε₁ is negative for one polarisation and positive for another. But to count as hyperbolic it has to be larger in size than ε₂ in both, and no such range is 0.05 eV wide. Within that stretch it comes nearest at 5.65 eV, where ε is 0.60 + 12i across c and −0.55 + 10i along c."]}, "run_times": {"this_property": ["r²SCAN+rVV10 single point with independent-particle optics (14 atoms, 6×6×6 k-mesh, 93 empty bands): 15 min on 16 vCPUs (AMD EPYC)."]}}